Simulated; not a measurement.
{"fragment": "Al(CH3)3", "formula": "AlC3H9", "covered_by": "CH3*, 7 in the cell, or 7.0 a nm²", "face": "Rh(111)", "about": "Part of a network of reactions for the thermal atomic layer deposition of Rh on itself. The slab was cut from the crystal at rev-vdW-DF2's lattice (a = 3.811 Å), and is 6.6 Å thick, with its lowest 50% of atoms held. In rev-vdW-DF2's tests of this slab with Cl, CO and an adatom, a finer k-mesh than the energies' moved an energy of adsorption by up to 0.01 eV (0.6%), a wider cell (where the site was the same) by 0.04 eV (2.1%), and more held layers by 0.06 eV (3.0%), where the percentages are of those energies' mean size. The clean slab has no moment in rev-vdW-DF2, but r²SCAN+rVV10 has a magnetic state that is 3 meV an atom lower, which isn't used.", "method": "Plane-wave PAW DFT in our DFT code. rev-vdW-DF2 made the structures and vibrations, from starts that learned potentials proposed, and r²SCAN+rVV10, optB88-vdW and RPBE are single points on those structures. optB88-vdW is close kin to rev-vdW-DF2, so their agreement shows little. RPBE has no dispersion, so it binds large fragments too weakly, to the slab and to each other. A star marks what is adsorbed. Energies are electronic, with no zero-point energy unless they say so. PET-MAD ran with D3 dispersion. The slab is Rh64, with its lowest 32 atoms held, in a cell of 1.01 nm² by 25 Å, with a dipole correction. Its k-mesh is 2×2 shifted for structures and 3×3 shifted for energies, which are extrapolated from a Gaussian smearing of 0.2 eV. Each energy had a search for lower electronic states. rev-vdW-DF2's also tested for a magnet, and the other methods have spin only where it found one. In a bond or a structure the slab's atoms are marked (s) and the layer's (l), and z is from the slab's highest atom under the layer alone. Atoms count as bonded within 1.22 times the sum of their covalent radii plus 0.1 Å, and hollows of different stacking aren't told apart. Wavenumbers are with the slab held still, so by the reduced mass the stretch of a bond to one of its atoms is too low, by up to about half where that atom is much the lighter. The layer is held still too, so the stretch of a heavy atom's bond to one of its light atoms can be several times too low. The layer's copies are spectators, and whatever the equation names is added to them. Every structure has that same count, which stay whole on the slab but are arranged anew, and its energy is taken against the layer alone, as its own search arranged it, which needn't be the lowest way. What is added can squeeze the spectators into the rest of a small cell, which can cost more than on a wide face at this coverage. Only a metal atom that is added, bare or in a complex, may bond to spectators, and not if one of its ligands is their like. Any other bond to one counts as another species, and so as another step. Whether such a layer would form, or last at a process's temperature, isn't tested here.", "the_layer_alone_in_rev-vdW-DF2": {"copies_by_their_bonds": {"C to 3 Rh": 4, "C to 1 Rh": 3}}, "known_errors": ["Against 9 binding energies of H, O and small molecules on Ru, Rh and Ir, derived from measurements, the mean absolute error was 0.33 eV (29% of the mean size) in rev-vdW-DF2, 0.49 (43%) in r²SCAN+rVV10, 0.33 (29%) in optB88-vdW and 0.29 (25%) in RPBE. In rev-vdW-DF2, all of them were too strong. RPBE's error is mostly that of NH₃ and two alkanes, which it binds too weakly or not at all. In rev-vdW-DF2, 7 differences between them of over 0.2 eV (0.61 on average) were 25% off, and 100% had the right sign. So rev-vdW-DF2 missed our pass mark (0.2 eV and 25%, with differences under 50% off and 85% right in sign). Trends between faces are barely tested. No measured case had a halogen, a precursor or a large ligand, or was on Mo or a compound.", "In all 26 whole reactions that were checked against tabulated enthalpies (of metal halides, carbonyls and RuO₄), all four methods put the way from the gaseous precursor to the film too far uphill, by a mean 1.6 to 1.9 eV a molecule (47% to 57% of the mean size). Their spread doesn't show this error, and how it's shared among the steps is unknown.", "That check is of clean faces. Among spectators only two values were checked, water's binding among O on Ru and CO's barrier to burning among O on Rh (with 0.44 of a layer, against the measured 0.5), and the mean absolute error was 0.18 eV (20% of the mean size) in rev-vdW-DF2, 0.33 (37%) in r²SCAN+rVV10, 0.18 (21%) in optB88-vdW and 0.27 (30%) in RPBE. These are too few for a pass.", "A lower arrangement may exist. A fragment that is no step's reactant has seldom had such a start.", "Of 161 random states and tops on covered faces, a search twice as long from another seed found one lower by over 0.1 eV for 29 (18%), by 1.12 eV at most, and only a higher one for 25. It found one for 1 of the 2 that had none.", "In 14 random cases with no spin in the narrower cells, VASP's r²SCAN+rVV10 gave the saddles' heights over their two ends within 0.008 eV of this program's on average (1.0% of their mean size), and 0.04 eV at worst."], "search": "The learned potential PET-MAD relaxed 56 starts, and then 48 changes to the lowest. The starts brought the free molecule down onto the layer or into a hole in it, or took its poses from the clean face, so a lower form may lie behind a barrier. Some were set aside, as it bonded to a spectator (12 starts). Another learned potential relaxed the lowest again. DFT relaxed 6 of the proposed structures.", "reaction": "Al(CH3)3(g) → Al(CH3)3*", "its_energy_eV": {"covered": {"rev-vdW-DF2": -0.48, "r²SCAN+rVV10": -0.5, "optB88-vdW": -0.82, "RPBE": 0.12, "range": "0.94 eV, 196% of their mean size (0.34 eV without RPBE)", "signs": "differ, but only by RPBE's"}, "clean": {"rev-vdW-DF2": -2.23, "r²SCAN+rVV10": -2.65, "optB88-vdW": -2.16, "RPBE": -0.86}}, "rise_from_the_clean_face_eV": {"rev-vdW-DF2": 1.75, "r²SCAN+rVV10": 2.15, "optB88-vdW": 1.34, "RPBE": 0.98, "range": "1.17 eV, 75% of their mean size (0.81 eV without RPBE)", "signs": "agree"}, "entrance": {"about": "A rough estimate of what it costs to get through the layer. PET-MAD pressed the molecule through the layer onto the slab and lifted it off in several ways, and DFT relaxed only the highest point of the lowest one or two, with the height of its centre held and springs that keep its bonds from stretching far, which can raise it. A point whose layer then moved by over 0.8 Å is passed over, so the easiest way in may be lower. It lay 2.2 Å from the slab. That is no saddle, it includes any rearranging of the layer, and the factor has no entropy. In rev-vdW-DF2 it takes 1.1 eV/Å to hold it there, so it's on a steep slope, and the top lies elsewhere. The layer moved by up to 0.6 Å in that relaxation, so a point further in may lie higher.", "above_the_free_molecule_eV": {"r²SCAN+rVV10": 0.4, "optB88-vdW": 0.06, "RPBE": 1.67, "signs": "agree"}, "°C": [200, 300, 400], "log10_Boltzmann_factor": {"rev-vdW-DF2": [-4.5, -3.7, -3.1], "r²SCAN+rVV10": [-4.2, -3.5, -3.0], "optB88-vdW": [-0.6, -0.5, -0.4], "RPBE": [-17.7, -14.6, -12.5], "range": [17.1, 14.1, 12.1], "range_without_RPBE": [3.9, 3.2, 2.7]}}, "in_rev-vdW-DF2": {"bonded": "it lies clear of the slab", "bonded_on_the_clean_face": "Al to 3 Rh; C to 1 Rh (×2)", "bonds_to_the_slab_Å": "none, and the nearest contact is 3.10 Å", "own_bonds_Å": {"Al1–C2": 1.98, "Al1–C6": 1.97, "Al1–C10": 1.97}, "bader_charge_e": -0.01, "bader_charges_e": {"Al1": 2.26, "C2": -0.71, "C6": -0.71, "C10": -0.71}, "work_function_eV": {"the_layer_alone": 4.25, "with_it": 4.85}, "wavenumbers_cm-1": "34 38 59 72 95 110 116 124 152 171 179 194 502 554 570 576 620 628 689 723 728 1167 1180 1184 1397 1398 1399 1403 1405 1409 2886 2916 2919 2957 2979 2981 2987 3000 3002", "to_the_nearest_spectators_Å": ["H3–H(l) 2.34", "H7–H(l) 2.49", "H3–H(l) 2.68"], "structure_Å": "Al1 0.00 0.00 4.53; C2 1.29 1.36 3.89; H3 1.20 1.52 2.80; H4 1.11 2.34 4.36; H5 2.33 1.08 4.10; C6 0.66 -1.74 5.16; H7 1.57 -2.08 4.64; H8 -0.10 -2.54 5.07; H9 0.92 -1.68 6.24; C10 -1.83 0.57 5.01; H11 -2.55 -0.25 4.98; H12 -1.82 0.96 6.04; H13 -2.21 1.39 4.37; H(l) 3.32 1.01 1.95; H(l) 2.40 -2.09 2.29; H(l) 1.57 4.05 1.99"}, "notes": ["Al(CH3)3* is bound differently on the clean face (Al to 3 Rh; C to 1 Rh (×2)), so the two faces' values are of unlike states."], "run_times": ["a search for a fragment's layers with the learned potential PET-MAD (120 atoms): 3,478 s on 16 vCPUs (AMD EPYC).", "anneals by molecular dynamics, and relaxations with a learned potential, and not DFT (92 atoms): 90 s on one shared H100.", "relaxations with a learned potential, and not DFT, 2 runs (92 to 105 atoms): 2 s each on one shared H100.", "rev-vdW-DF2 relaxation of a slab in our DFT code, 10 runs (92 to 105 atoms): 47 to 613 s each on 16 vCPUs (AMD EPYC, Intel Xeon).", "rev-vdW-DF2 single point on a slab in our DFT code, with a search for lower electronic states, 8 runs (92 to 105 atoms): 32 to 540 s each on 16 vCPUs (AMD EPYC, Intel Xeon).", "a search for a fragment's poses with the learned potential PET-MAD (77 atoms): 932 s on 16 vCPUs (AMD EPYC).", "a search for a fragment's poses among spectators with the learned potential PET-MAD (105 atoms): 1,034 s on 16 vCPUs (AMD EPYC).", "r²SCAN+rVV10 single point on a slab in our DFT code, with a search for lower electronic states, 4 runs (92 to 105 atoms): 159 to 638 s each on 16 vCPUs (AMD EPYC, Intel Xeon).", "optB88-vdW single point on a slab in our DFT code, with a search for lower electronic states, 4 runs (92 to 105 atoms): 48 to 111 s each on 16 vCPUs (AMD EPYC, Intel Xeon).", "RPBE single point on a slab in our DFT code, with a search for lower electronic states, 4 runs (92 to 105 atoms): 47 to 131 s each on 16 vCPUs (AMD EPYC, Intel Xeon).", "rev-vdW-DF2 force constants of an adsorbate by finite differences in our DFT code, 3 runs (105 atoms): 432 to 1,384 s each on 16 vCPUs (Intel Xeon).", "rev-vdW-DF2 relaxation with a molecule's height held in our DFT code, with the learned potential PET-MAD choosing the steps, 2 runs (105 atoms): 230 to 515 s each on 16 vCPUs (Intel Xeon)."]}